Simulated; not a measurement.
{"series": "on α-cristobalite SiO₂(101) with 4.9 single silanols per nm²: first a precursor of Zr binds at O–H and loses NMe₂ as HNMe₂; and in this step H₂O replaces the grafted group's NMe₂ with OH, releasing HNMe₂, helped by one H₂O from the gas, which passes the proton on", "what_changes": "the rest of the precursor", "about": "These values are gathered from the members' own records, and the series may have further members that aren't given here. A pair of members is compared in the methods that have both. The methods disagree on it if two put it in opposite orders, each by more than any stated margin, and it's otherwise too close to tell if one is within that margin. Signs are counted likewise. A percentage is null where the mean size is within the margin. Agreement between methods doesn't show that they're right.", "quantities": [{"quantity": "the barrier from the lowest earlier minimum on the surface to the saddle, in eV", "methods_and_checks": [{"for": ["Zr(NMe₂)₄"], "about": "Plane-wave PAW DFT on slabs in the DFT code, with no zero-point terms. A learned potential proposed the structures, r²SCAN+rVV10 converged them, and any other method is a single point on those. This sort of step missed our check against measurements. Against 4 measured apparent activation energies, of silanes with silica's OH and of water with Al–CH₃, with zero-point terms added, r²SCAN+rVV10 was off by 0.27 eV on average (31% of their mean size), and too low in 2. On the same structures the error was 0.26 eV (30%) in HSE06-D3(BJ), 0.28 eV (33%) in rev-vdW-DF2, 0.48 eV (56%) in RPBE. Of 5 differences over 0.3 eV between those cases, r²SCAN+rVV10 had the right sign in 3, and was off by 0.45 eV (55%) on average. One reference was measured in supercritical CO₂, and one is our slope through two measured rates. No barrier of a metal precursor, or on a nitride, was checked. As a rough test of energies, one molecule's ligand exchanges in r²SCAN+rVV10 released this share of a whole cycle's measured heat, which includes the film's condensation: 72% for Al₂O₃. RPBE has no dispersion term, so can put a state that dispersion binds, as it does a large adsorbed molecule, far too high. The methods' agreement is therefore also counted without it."}, {"for": ["ZrCp(NMe₂)₃"], "about": "Plane-wave PAW DFT on slabs in the DFT code, with no zero-point terms. A learned potential proposed the structures, r²SCAN+rVV10 converged them, and any other method is a single point on those. This sort of step missed our check against measurements. Against 4 measured apparent activation energies, of silanes with silica's OH and of water with Al–CH₃, with zero-point terms added, r²SCAN+rVV10 was off by 0.27 eV on average (31% of their mean size), and too low in 2. On the same structures the error was 0.26 eV (30%) in HSE06-D3(BJ), 0.28 eV (33%) in rev-vdW-DF2, 0.48 eV (56%) in RPBE. Of 5 differences over 0.3 eV between those cases, r²SCAN+rVV10 had the right sign in 3, and was off by 0.45 eV (55%) on average. One reference was measured in supercritical CO₂, and one is our slope through two measured rates. No barrier of a metal precursor, or on a nitride, was checked. As a rough test of energies, one molecule's ligand exchanges in r²SCAN+rVV10 released this share of a whole cycle's measured heat, which includes the film's condensation: 72% for Al₂O₃. RPBE has no dispersion term, so can put a state that dispersion binds, as it does a large adsorbed molecule, far too high. The methods' agreement is therefore also counted without it. A value “on a cluster” is a hybrid's on the slab, corrected to the named method on a cluster that is cut from it, and so isn't independent of that hybrid's."}], "members": [{"member": "Zr(NMe₂)₄", "note": "Its own record lists a doubt. It counts from a metastable form of the surface, which other members may not.", "r²SCAN+rVV10": 0.21, "HSE06-D3(BJ)": 0.26, "rev-vdW-DF2": 0.2, "RPBE": 0.3, "ωB97M-V": 0.36}, {"member": "ZrCp(NMe₂)₃", "note": "Its own record lists a doubt.", "r²SCAN+rVV10": 0.7, "CCSD(T) on a cluster": 0.72, "HSE06-D3(BJ)": 0.85, "rev-vdW-DF2": 0.73, "RPBE": 1.04, "ωB97M-V": 0.67}], "agreement": {"margin": 0.03, "all methods but RPBE and CCSD(T) on a cluster": {"on_each_member's_sign": {"agree": 2, "disagree": 0}, "on_each_pair's_order": {"agree": 1, "disagree": 0}}, "all methods": {"on_each_member's_sign": {"agree": 2, "disagree": 0}, "on_each_pair's_order": {"agree": 1, "disagree": 0}}, "HSE06-D3(BJ) against r²SCAN+rVV10": {"on_each_member's_sign": {"agree": 2, "disagree": 0}, "on_each_pair's_order": {"agree": 1, "disagree": 0}, "mean_difference": 0.1, "mean_absolute_difference_as_percent_of_the_mean_size": 22.0, "mean_absolute_difference_in_changes_between_members_as_percent_of_their_mean_size": 20.4}, "rev-vdW-DF2 against r²SCAN+rVV10": {"on_each_member's_sign": {"agree": 2, "disagree": 0}, "on_each_pair's_order": {"agree": 1, "disagree": 0}, "mean_difference": 0.01, "mean_absolute_difference_as_percent_of_the_mean_size": 4.4, "mean_absolute_difference_in_changes_between_members_as_percent_of_their_mean_size": 8.2}, "ωB97M-V against r²SCAN+rVV10": {"on_each_member's_sign": {"agree": 2, "disagree": 0}, "on_each_pair's_order": {"agree": 1, "disagree": 0}, "mean_difference": 0.06, "mean_absolute_difference_as_percent_of_the_mean_size": 19.8, "mean_absolute_difference_in_changes_between_members_as_percent_of_their_mean_size": 36.7}, "RPBE against r²SCAN+rVV10": {"on_each_member's_sign": {"agree": 2, "disagree": 0}, "on_each_pair's_order": {"agree": 1, "disagree": 0}, "mean_difference": 0.215, "mean_absolute_difference_as_percent_of_the_mean_size": 47.3, "mean_absolute_difference_in_changes_between_members_as_percent_of_their_mean_size": 51.0}}}, {"quantity": "the largest rise on the whole way from the reactants to the products, any desorption included, in eV", "methods_and_checks": [{"for": ["Zr(NMe₂)₄"], "about": "Plane-wave PAW DFT on slabs in the DFT code, with no zero-point terms. A learned potential proposed the structures, r²SCAN+rVV10 converged them, and any other method is a single point on those. This sort of step missed our check against measurements. Against 4 measured apparent activation energies, of silanes with silica's OH and of water with Al–CH₃, with zero-point terms added, r²SCAN+rVV10 was off by 0.27 eV on average (31% of their mean size), and too low in 2. On the same structures the error was 0.26 eV (30%) in HSE06-D3(BJ), 0.28 eV (33%) in rev-vdW-DF2, 0.48 eV (56%) in RPBE. Of 5 differences over 0.3 eV between those cases, r²SCAN+rVV10 had the right sign in 3, and was off by 0.45 eV (55%) on average. One reference was measured in supercritical CO₂, and one is our slope through two measured rates. No barrier of a metal precursor, or on a nitride, was checked. As a rough test of energies, one molecule's ligand exchanges in r²SCAN+rVV10 released this share of a whole cycle's measured heat, which includes the film's condensation: 72% for Al₂O₃. RPBE has no dispersion term, so can put a state that dispersion binds, as it does a large adsorbed molecule, far too high. The methods' agreement is therefore also counted without it."}, {"for": ["ZrCp(NMe₂)₃"], "about": "Plane-wave PAW DFT on slabs in the DFT code, with no zero-point terms. A learned potential proposed the structures, r²SCAN+rVV10 converged them, and any other method is a single point on those. This sort of step missed our check against measurements. Against 4 measured apparent activation energies, of silanes with silica's OH and of water with Al–CH₃, with zero-point terms added, r²SCAN+rVV10 was off by 0.27 eV on average (31% of their mean size), and too low in 2. On the same structures the error was 0.26 eV (30%) in HSE06-D3(BJ), 0.28 eV (33%) in rev-vdW-DF2, 0.48 eV (56%) in RPBE. Of 5 differences over 0.3 eV between those cases, r²SCAN+rVV10 had the right sign in 3, and was off by 0.45 eV (55%) on average. One reference was measured in supercritical CO₂, and one is our slope through two measured rates. No barrier of a metal precursor, or on a nitride, was checked. As a rough test of energies, one molecule's ligand exchanges in r²SCAN+rVV10 released this share of a whole cycle's measured heat, which includes the film's condensation: 72% for Al₂O₃. RPBE has no dispersion term, so can put a state that dispersion binds, as it does a large adsorbed molecule, far too high. The methods' agreement is therefore also counted without it. A value “on a cluster” is a hybrid's on the slab, corrected to the named method on a cluster that is cut from it, and so isn't independent of that hybrid's."}], "members": [{"member": "Zr(NMe₂)₄", "note": "Its own record lists a doubt. It counts from a metastable form of the surface, which other members may not.", "r²SCAN+rVV10": 1.16, "HSE06-D3(BJ)": 0.96, "rev-vdW-DF2": 0.93, "RPBE": 0.3, "ωB97M-V": 1.11}, {"member": "ZrCp(NMe₂)₃", "note": "Its own record lists a doubt.", "r²SCAN+rVV10": 1.08, "CCSD(T) on a cluster": 1.09, "HSE06-D3(BJ)": 0.88, "rev-vdW-DF2": 0.85, "RPBE": 1.04, "ωB97M-V": 1.04}], "agreement": {"margin": 0.03, "all methods but RPBE and CCSD(T) on a cluster": {"on_each_member's_sign": {"agree": 2, "disagree": 0}, "on_each_pair's_order": {"agree": 1, "disagree": 0}}, "all methods": {"on_each_member's_sign": {"agree": 2, "disagree": 0}, "on_each_pair's_order": {"agree": 0, "disagree": 1}}, "HSE06-D3(BJ) against r²SCAN+rVV10": {"on_each_member's_sign": {"agree": 2, "disagree": 0}, "on_each_pair's_order": {"agree": 1, "disagree": 0}, "mean_difference": -0.2, "mean_absolute_difference_as_percent_of_the_mean_size": 17.9, "mean_absolute_difference_in_changes_between_members_as_percent_of_their_mean_size": 0.0}, "rev-vdW-DF2 against r²SCAN+rVV10": {"on_each_member's_sign": {"agree": 2, "disagree": 0}, "on_each_pair's_order": {"agree": 1, "disagree": 0}, "mean_difference": -0.23, "mean_absolute_difference_as_percent_of_the_mean_size": 20.5, "mean_absolute_difference_in_changes_between_members_as_percent_of_their_mean_size": 0.0}, "ωB97M-V against r²SCAN+rVV10": {"on_each_member's_sign": {"agree": 2, "disagree": 0}, "on_each_pair's_order": {"agree": 1, "disagree": 0}, "mean_difference": -0.045, "mean_absolute_difference_as_percent_of_the_mean_size": 4.0, "mean_absolute_difference_in_changes_between_members_as_percent_of_their_mean_size": 12.5}, "RPBE against r²SCAN+rVV10": {"on_each_member's_sign": {"agree": 2, "disagree": 0}, "on_each_pair's_order": {"agree": 0, "disagree": 1}, "mean_difference": -0.45, "mean_absolute_difference_as_percent_of_the_mean_size": 40.2, "mean_absolute_difference_in_changes_between_members_as_percent_of_their_mean_size": 1025.0}}}, {"quantity": "the saddle's energy from the gas, in eV", "methods_and_checks": [{"for": ["Zr(NMe₂)₄"], "about": "Plane-wave PAW DFT on slabs in the DFT code, with no zero-point terms. A learned potential proposed the structures, r²SCAN+rVV10 converged them, and any other method is a single point on those. This sort of step missed our check against measurements. Against 4 measured apparent activation energies, of silanes with silica's OH and of water with Al–CH₃, with zero-point terms added, r²SCAN+rVV10 was off by 0.27 eV on average (31% of their mean size), and too low in 2. On the same structures the error was 0.26 eV (30%) in HSE06-D3(BJ), 0.28 eV (33%) in rev-vdW-DF2, 0.48 eV (56%) in RPBE. Of 5 differences over 0.3 eV between those cases, r²SCAN+rVV10 had the right sign in 3, and was off by 0.45 eV (55%) on average. One reference was measured in supercritical CO₂, and one is our slope through two measured rates. No barrier of a metal precursor, or on a nitride, was checked. As a rough test of energies, one molecule's ligand exchanges in r²SCAN+rVV10 released this share of a whole cycle's measured heat, which includes the film's condensation: 72% for Al₂O₃. RPBE has no dispersion term, so can put a state that dispersion binds, as it does a large adsorbed molecule, far too high. The methods' agreement is therefore also counted without it."}, {"for": ["ZrCp(NMe₂)₃"], "about": "Plane-wave PAW DFT on slabs in the DFT code, with no zero-point terms. A learned potential proposed the structures, r²SCAN+rVV10 converged them, and any other method is a single point on those. This sort of step missed our check against measurements. Against 4 measured apparent activation energies, of silanes with silica's OH and of water with Al–CH₃, with zero-point terms added, r²SCAN+rVV10 was off by 0.27 eV on average (31% of their mean size), and too low in 2. On the same structures the error was 0.26 eV (30%) in HSE06-D3(BJ), 0.28 eV (33%) in rev-vdW-DF2, 0.48 eV (56%) in RPBE. Of 5 differences over 0.3 eV between those cases, r²SCAN+rVV10 had the right sign in 3, and was off by 0.45 eV (55%) on average. One reference was measured in supercritical CO₂, and one is our slope through two measured rates. No barrier of a metal precursor, or on a nitride, was checked. As a rough test of energies, one molecule's ligand exchanges in r²SCAN+rVV10 released this share of a whole cycle's measured heat, which includes the film's condensation: 72% for Al₂O₃. RPBE has no dispersion term, so can put a state that dispersion binds, as it does a large adsorbed molecule, far too high. The methods' agreement is therefore also counted without it. A value “on a cluster” is a hybrid's on the slab, corrected to the named method on a cluster that is cut from it, and so isn't independent of that hybrid's."}], "members": [{"member": "Zr(NMe₂)₄", "note": "Its own record lists a doubt. It counts from a metastable form of the surface, which other members may not.", "r²SCAN+rVV10": -1.15, "HSE06-D3(BJ)": -0.87, "rev-vdW-DF2": -0.92, "RPBE": 0.16, "ωB97M-V": -0.96}, {"member": "ZrCp(NMe₂)₃", "note": "Its own record lists a doubt.", "r²SCAN+rVV10": -0.73, "CCSD(T) on a cluster": -0.49, "HSE06-D3(BJ)": -0.48, "rev-vdW-DF2": -0.54, "RPBE": 0.56, "ωB97M-V": -0.54}], "agreement": {"margin": 0.03, "all methods but RPBE and CCSD(T) on a cluster": {"on_each_member's_sign": {"agree": 2, "disagree": 0}, "on_each_pair's_order": {"agree": 1, "disagree": 0}}, "all methods": {"on_each_member's_sign": {"agree": 0, "disagree": 2}, "on_each_pair's_order": {"agree": 1, "disagree": 0}}, "HSE06-D3(BJ) against r²SCAN+rVV10": {"on_each_member's_sign": {"agree": 2, "disagree": 0}, "on_each_pair's_order": {"agree": 1, "disagree": 0}, "mean_difference": 0.265, "mean_absolute_difference_as_percent_of_the_mean_size": 28.2, "mean_absolute_difference_in_changes_between_members_as_percent_of_their_mean_size": 7.1}, "rev-vdW-DF2 against r²SCAN+rVV10": {"on_each_member's_sign": {"agree": 2, "disagree": 0}, "on_each_pair's_order": {"agree": 1, "disagree": 0}, "mean_difference": 0.21, "mean_absolute_difference_as_percent_of_the_mean_size": 22.3, "mean_absolute_difference_in_changes_between_members_as_percent_of_their_mean_size": 9.5}, "ωB97M-V against r²SCAN+rVV10": {"on_each_member's_sign": {"agree": 2, "disagree": 0}, "on_each_pair's_order": {"agree": 1, "disagree": 0}, "mean_difference": 0.19, "mean_absolute_difference_as_percent_of_the_mean_size": 20.2, "mean_absolute_difference_in_changes_between_members_as_percent_of_their_mean_size": 0.0}, "RPBE against r²SCAN+rVV10": {"on_each_member's_sign": {"agree": 0, "disagree": 2}, "on_each_pair's_order": {"agree": 1, "disagree": 0}, "mean_difference": 1.3, "mean_absolute_difference_as_percent_of_the_mean_size": 138.3, "mean_absolute_difference_in_changes_between_members_as_percent_of_their_mean_size": 4.8}}}, {"quantity": "the adsorption energy, in eV", "methods_and_checks": [{"for": ["Zr(NMe₂)₄"], "about": "Plane-wave PAW DFT on slabs in the DFT code, with no zero-point terms. A learned potential proposed the structures, r²SCAN+rVV10 converged them, and any other method is a single point on those. This sort of step missed our check against measurements. Against 4 measured apparent activation energies, of silanes with silica's OH and of water with Al–CH₃, with zero-point terms added, r²SCAN+rVV10 was off by 0.27 eV on average (31% of their mean size), and too low in 2. On the same structures the error was 0.26 eV (30%) in HSE06-D3(BJ), 0.28 eV (33%) in rev-vdW-DF2, 0.48 eV (56%) in RPBE. Of 5 differences over 0.3 eV between those cases, r²SCAN+rVV10 had the right sign in 3, and was off by 0.45 eV (55%) on average. One reference was measured in supercritical CO₂, and one is our slope through two measured rates. No barrier of a metal precursor, or on a nitride, was checked. As a rough test of energies, one molecule's ligand exchanges in r²SCAN+rVV10 released this share of a whole cycle's measured heat, which includes the film's condensation: 72% for Al₂O₃. RPBE has no dispersion term, so can put a state that dispersion binds, as it does a large adsorbed molecule, far too high. The methods' agreement is therefore also counted without it."}, {"for": ["ZrCp(NMe₂)₃"], "about": "Plane-wave PAW DFT on slabs in the DFT code, with no zero-point terms. A learned potential proposed the structures, r²SCAN+rVV10 converged them, and any other method is a single point on those. This sort of step missed our check against measurements. Against 4 measured apparent activation energies, of silanes with silica's OH and of water with Al–CH₃, with zero-point terms added, r²SCAN+rVV10 was off by 0.27 eV on average (31% of their mean size), and too low in 2. On the same structures the error was 0.26 eV (30%) in HSE06-D3(BJ), 0.28 eV (33%) in rev-vdW-DF2, 0.48 eV (56%) in RPBE. Of 5 differences over 0.3 eV between those cases, r²SCAN+rVV10 had the right sign in 3, and was off by 0.45 eV (55%) on average. One reference was measured in supercritical CO₂, and one is our slope through two measured rates. No barrier of a metal precursor, or on a nitride, was checked. As a rough test of energies, one molecule's ligand exchanges in r²SCAN+rVV10 released this share of a whole cycle's measured heat, which includes the film's condensation: 72% for Al₂O₃. RPBE has no dispersion term, so can put a state that dispersion binds, as it does a large adsorbed molecule, far too high. The methods' agreement is therefore also counted without it. A value “on a cluster” is a hybrid's on the slab, corrected to the named method on a cluster that is cut from it, and so isn't independent of that hybrid's."}], "members": [{"member": "Zr(NMe₂)₄", "note": "Its own record lists a doubt. It counts from a metastable form of the surface, which other members may not.", "r²SCAN+rVV10": -1.36, "HSE06-D3(BJ)": -1.13, "rev-vdW-DF2": -1.12, "RPBE": -0.13, "ωB97M-V": -1.32}, {"member": "ZrCp(NMe₂)₃", "note": "Its own record lists a doubt.", "r²SCAN+rVV10": -1.43, "CCSD(T) on a cluster": -1.22, "HSE06-D3(BJ)": -1.34, "rev-vdW-DF2": -1.27, "RPBE": -0.48, "ωB97M-V": -1.22}], "agreement": {"margin": 0.03, "all methods but RPBE and CCSD(T) on a cluster": {"on_each_member's_sign": {"agree": 2, "disagree": 0}, "on_each_pair's_order": {"agree": 0, "disagree": 1}}, "all methods": {"on_each_member's_sign": {"agree": 2, "disagree": 0}, "on_each_pair's_order": {"agree": 0, "disagree": 1}}, "HSE06-D3(BJ) against r²SCAN+rVV10": {"on_each_member's_sign": {"agree": 2, "disagree": 0}, "on_each_pair's_order": {"agree": 1, "disagree": 0}, "mean_difference": 0.16, "mean_absolute_difference_as_percent_of_the_mean_size": 11.5, "mean_absolute_difference_in_changes_between_members_as_percent_of_their_mean_size": 200.0}, "rev-vdW-DF2 against r²SCAN+rVV10": {"on_each_member's_sign": {"agree": 2, "disagree": 0}, "on_each_pair's_order": {"agree": 1, "disagree": 0}, "mean_difference": 0.2, "mean_absolute_difference_as_percent_of_the_mean_size": 14.3, "mean_absolute_difference_in_changes_between_members_as_percent_of_their_mean_size": 114.3}, "ωB97M-V against r²SCAN+rVV10": {"on_each_member's_sign": {"agree": 2, "disagree": 0}, "on_each_pair's_order": {"agree": 0, "disagree": 1}, "mean_difference": 0.125, "mean_absolute_difference_as_percent_of_the_mean_size": 9.0, "mean_absolute_difference_in_changes_between_members_as_percent_of_their_mean_size": 242.9}, "RPBE against r²SCAN+rVV10": {"on_each_member's_sign": {"agree": 2, "disagree": 0}, "on_each_pair's_order": {"agree": 1, "disagree": 0}, "mean_difference": 1.09, "mean_absolute_difference_as_percent_of_the_mean_size": 78.1, "mean_absolute_difference_in_changes_between_members_as_percent_of_their_mean_size": 400.0}}}, {"quantity": "the reaction energy, in eV", "methods_and_checks": [{"for": ["Zr(NMe₂)₄"], "about": "Plane-wave PAW DFT on slabs in the DFT code, with no zero-point terms. A learned potential proposed the structures, r²SCAN+rVV10 converged them, and any other method is a single point on those. This sort of step missed our check against measurements. Against 4 measured apparent activation energies, of silanes with silica's OH and of water with Al–CH₃, with zero-point terms added, r²SCAN+rVV10 was off by 0.27 eV on average (31% of their mean size), and too low in 2. On the same structures the error was 0.26 eV (30%) in HSE06-D3(BJ), 0.28 eV (33%) in rev-vdW-DF2, 0.48 eV (56%) in RPBE. Of 5 differences over 0.3 eV between those cases, r²SCAN+rVV10 had the right sign in 3, and was off by 0.45 eV (55%) on average. One reference was measured in supercritical CO₂, and one is our slope through two measured rates. No barrier of a metal precursor, or on a nitride, was checked. As a rough test of energies, one molecule's ligand exchanges in r²SCAN+rVV10 released this share of a whole cycle's measured heat, which includes the film's condensation: 72% for Al₂O₃. RPBE has no dispersion term, so can put a state that dispersion binds, as it does a large adsorbed molecule, far too high. The methods' agreement is therefore also counted without it."}, {"for": ["ZrCp(NMe₂)₃"], "about": "Plane-wave PAW DFT on slabs in the DFT code, with no zero-point terms. A learned potential proposed the structures, r²SCAN+rVV10 converged them, and any other method is a single point on those. This sort of step missed our check against measurements. Against 4 measured apparent activation energies, of silanes with silica's OH and of water with Al–CH₃, with zero-point terms added, r²SCAN+rVV10 was off by 0.27 eV on average (31% of their mean size), and too low in 2. On the same structures the error was 0.26 eV (30%) in HSE06-D3(BJ), 0.28 eV (33%) in rev-vdW-DF2, 0.48 eV (56%) in RPBE. Of 5 differences over 0.3 eV between those cases, r²SCAN+rVV10 had the right sign in 3, and was off by 0.45 eV (55%) on average. One reference was measured in supercritical CO₂, and one is our slope through two measured rates. No barrier of a metal precursor, or on a nitride, was checked. As a rough test of energies, one molecule's ligand exchanges in r²SCAN+rVV10 released this share of a whole cycle's measured heat, which includes the film's condensation: 72% for Al₂O₃. RPBE has no dispersion term, so can put a state that dispersion binds, as it does a large adsorbed molecule, far too high. The methods' agreement is therefore also counted without it. A value “on a cluster” is a hybrid's on the slab, corrected to the named method on a cluster that is cut from it, and so isn't independent of that hybrid's."}], "members": [{"member": "Zr(NMe₂)₄", "note": "Its own record lists a doubt. It counts from a metastable form of the surface, which other members may not.", "r²SCAN+rVV10": -0.6, "HSE06-D3(BJ)": -0.55, "rev-vdW-DF2": -0.56, "RPBE": -0.9, "ωB97M-V": -0.62}, {"member": "ZrCp(NMe₂)₃", "note": "Its own record lists a doubt. In RPBE another of its products lies lower.", "r²SCAN+rVV10": -0.55, "HSE06-D3(BJ)": -0.54, "rev-vdW-DF2": -0.51, "RPBE": -0.9, "ωB97M-V": -0.57}], "agreement": {"margin": 0.03, "all methods but RPBE": {"on_each_member's_sign": {"agree": 2, "disagree": 0}, "on_each_pair's_order": {"agree": 0, "disagree": 0, "too_close_to_tell": 1}}, "all methods": {"on_each_member's_sign": {"agree": 2, "disagree": 0}, "on_each_pair's_order": {"agree": 0, "disagree": 0, "too_close_to_tell": 1}}, "HSE06-D3(BJ) against r²SCAN+rVV10": {"on_each_member's_sign": {"agree": 2, "disagree": 0}, "on_each_pair's_order": {"agree": 0, "disagree": 0, "too_close_to_tell": 1}, "mean_difference": 0.03, "mean_absolute_difference_as_percent_of_the_mean_size": 5.2, "mean_absolute_difference_in_changes_between_members_as_percent_of_their_mean_size": 80.0}, "rev-vdW-DF2 against r²SCAN+rVV10": {"on_each_member's_sign": {"agree": 2, "disagree": 0}, "on_each_pair's_order": {"agree": 1, "disagree": 0}, "mean_difference": 0.04, "mean_absolute_difference_as_percent_of_the_mean_size": 7.0, "mean_absolute_difference_in_changes_between_members_as_percent_of_their_mean_size": 0.0}, "ωB97M-V against r²SCAN+rVV10": {"on_each_member's_sign": {"agree": 2, "disagree": 0}, "on_each_pair's_order": {"agree": 1, "disagree": 0}, "mean_difference": -0.02, "mean_absolute_difference_as_percent_of_the_mean_size": 3.5, "mean_absolute_difference_in_changes_between_members_as_percent_of_their_mean_size": 0.0}, "RPBE against r²SCAN+rVV10": {"on_each_member's_sign": {"agree": 2, "disagree": 0}, "on_each_pair's_order": {"agree": 0, "disagree": 0, "too_close_to_tell": 1}, "mean_difference": -0.325, "mean_absolute_difference_as_percent_of_the_mean_size": 56.5, "mean_absolute_difference_in_changes_between_members_as_percent_of_their_mean_size": 100.0}}}]}